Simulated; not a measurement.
{"formula": "Be2TeSe", "space_group": "I-42d", "property": "point defect", "of": {"defect": "interstitial Be"}, "method": {"name": "r²SCAN supercell at one k-point, searched from several starting structures in PBEsol, corrected for its size, and set against HSE06's band edges", "program": "VASP 6.6.1, with our DFT code for the band edges and the permittivity, and pydefect 0.10.1 for the correction"}, "notes": ["The remaining notes are on the crystal's structure and ground state.", "The gap in r²SCAN is typically 20 to 30% too narrow, by our tests.", "With spin–orbit coupling a gap in r²SCAN is usually too narrow, so it needn't be nearer the real one than the gap without."], "caution": "Some of these results are doubtful; see the notes after them.", "structure": {"cell": {"a": 5.412, "c": 10.811}, "sites": [["Be", "8d", 0.2779, 0.25, 0.125], ["Te", "4a", 0, 0, 0], ["Se", "4b", 0, 0, 0.5]], "relaxed_in": "r²SCAN", "starting_structure": "a calculated one from the Alexandria database"}, "values": {"host_band_gap_eV": 2.95, "stable_charges": [2, 1, 0, -1], "transition_levels": [{"charges": "+2/+1", "above_valence_band_eV": 1.61, "below_conduction_band_eV": 1.34}, {"charges": "+1/0", "above_valence_band_eV": 1.74, "below_conduction_band_eV": 1.21}, {"charges": "0/-1", "above_valence_band_eV": 2.78, "below_conduction_band_eV": 0.18}], "formation_energy_with_fermi_level_at_valence_band_top_eV": {"+2": 0.41, "+1": 2.03, "0": 3.77, "-1": 6.55, "-2": 9.84}, "formation_energy_with_fermi_level_in_mid_gap_eV": 3.37, "growth_for_these_energies": {"favours_the_defect": "most", "chemical_potentials_from_elements_at_0_K_eV": {"Be": 0.0}, "in_equilibrium_with": ["the phases into which the crystal would decompose, in its place", "elemental Be"]}, "opposite_growth": {"chemical_potentials_from_elements_at_0_K_eV": {"Be": -0.93}, "in_equilibrium_with": ["the phases into which the crystal would decompose, in its place", "elemental Te", "solid BeTe from the Materials Project"], "adds_to_formation_energy_eV": 0.93}, "unpaired_electrons": {"+2": 0, "+1": 1, "0": 0, "-1": 1}, "capture_of_a_carrier": {"charge_before": 1, "captures": "hole", "zero_phonon_line_eV": 1.61, "relaxation_energy_eV": 0.74, "mean_phonon_energy_meV": null, "huang_rhys_factor": null, "classical_barrier_to_nonradiative_capture_eV": null, "emission_peak_if_radiative_eV": 0.87, "emission_width_at_300_K_eV": 0.49}}, "ground_state": {"method": "r²SCAN", "program": "our DFT code", "energy_above_hull_meV_per_atom": 28, "magnetic_order": "none"}, "notes_on_the_results": {"notes": ["Charges from +2 to −2 were calculated, in a supercell of 48 atoms whose images lie 10.1 Å apart. There, at one mean-value k-point, away from Γ, VASP relaxed 16 defect structures with PBEsol, and then, with r²SCAN, the best at each charge that the defect held. A relaxation stops, often at its first step in the second functional, once it is predicted to gain under 4 meV more in the first or 8 meV in the second, and that gain is counted. One that runs out of steps may have up to 50 meV left. The size correction (after Kumagai and Oba) uses a static permittivity of 8.0.", "Aligned by the mean electrostatic potential, HSE06's valence-band top lies 0.31 eV below r²SCAN's, and its conduction-band bottom 0.03 eV above r²SCAN's, whose gap is 2.62 eV with the supercell's settings. These values leave out spin–orbit coupling, which narrows the ground state's gap by 0.19 eV. Unless it is said below, a deep level stays put while those edges move, so its depth changes by that edge's shift.", "At a charge of +2, it has 2 Se at 2.24 Å, 2 Te at 2.45 Å and 1 Be at 2.55 Å. At a charge of +1, with one unpaired electron and 49% of the atoms' spin on one Be, it has 4 Be at 2.27 to 2.58 Å, 1 Se at 2.37 Å and 2 Te at 2.47 to 2.70 Å. At a charge of 0, it has 3 Be at 2.06 to 2.39 Å, 1 Se at 2.25 Å and 2 Te at 2.40 to 2.49 Å, and one Be atom has moved 1.0 Å towards it. At a charge of −1, with one unpaired electron and 48% of the atoms' spin on one Be, it has 3 Be at 2.09 to 2.24 Å, 1 Se at 2.23 Å and 2 Te at 2.35 to 2.49 Å, and 2 Be atoms have moved 0.9 to 1.1 Å off their sites.", "At a charge of −2 it or the atoms near it can rearrange, but the best such structure that was found misses being stable by 0.34 eV where it comes nearest: it has 3 Be at 2.09 to 2.26 Å, 1 Se at 2.20 Å and 2 Te at 2.34 to 2.49 Å, and 2 Be atoms have moved 1.0 to 1.2 Å off their sites.", "These energies put the crystal 28 meV per atom above its competing phases of other formulas, which is within the functional's error, so it is taken as level with them, which narrows the chemical potentials' range or fixes them.", "At a charge of +1 the defect can capture a hole from the valence-band top, which frees 1.61 eV. The atoms then rearrange, by 14.1 amu^½ Å in mass-weighted distance, and give 0.74 eV to phonons, so the emission peaks at 0.87 eV. Of that relaxation, 0.16 eV is the correction for the cell's size, mostly for the ions' polarisation beyond it. The motion and its forces are only those within the cell. An atom moves by 1.5 Å or more, so that distance is too long if a like site lies nearer. By the forces that set off that motion, the phonons' mean energy is 34 meV, and so the Huang–Rhys factor is 22. That makes the band 0.37 eV wide at half its height in the cold, and 0.49 eV at 300 K. The two states' parabolas cross 0.26 eV up, which is the classical barrier to capture without light. Any error in HSE06's gap passes into these energies. One pair of parabolas doesn't describe so long a move, so the phonons' energy, the Huang–Rhys factor and the barrier can't be trusted. In our tests in GaN, this method's emission peaks were 0.15 to 0.9 eV too low.", "At a charge of −1 the defect has more electrons than its kind usually holds. The extra electrons may be trapped on the host's atoms beside it, and no run shows whether they would be lower if trapped far away. At a charge of −2, besides the usual starting structures, one of the structures began with this Be in the void that it takes at a charge of 0. In r²SCAN the best structure at −2 came from such a starting structure. Each new best structure was then relaxed at the charges beside its own too, and that led to the best at −1. At 0, −1 and −2, r²SCAN relaxed more than one structure, and the first was kept unless another lay over 0.05 eV lower, both with and without the size correction. At 0 a second structure is about as low, so which of them the defect takes is uncertain.", "The charge +1 is stable by only 0.06 eV, which is within this method's error, so it may not be stable at all. Each charge's spin was chosen at a k-point that splits degenerate levels, and in PBEsol unless another came close there, so a higher one may be the true one. Only its likeliest places were calculated, so a lower one may have been missed. Only the nearest neighbours are listed, so longer bonds may be left out. HSE06 often makes so wide a gap too narrow, by a few tenths of an eV or, in the widest, by over 2 eV, so levels may lie further from one edge or both than is given, and one just inside the true gap may be missed. The edges' error also passes into the formation energies of charged states, and of those with a shallow or localised carrier."], "on_the_method": {"known_error": "This sort of defect wasn't checked systematically, but donors' levels deeper than 0.1 eV were 0.4 eV from measured ones on average, and anion vacancies' 0.6 eV; formation energies were 0.5 eV off for Schottky and Frenkel pairs, nearly all in halides, and a like calculation of neutral oxygen vacancies was 0.8 eV off."}}, "run_times": {"this_property": ["Our DFT code, r²SCAN single point (8 atoms, 75 k-points): 6 s on 4 vCPUs (Intel Xeon Platinum 8375C).", "Our DFT code, HSE06 single point with band energies (8 atoms, 75 k-points, bands at 1 k-point): 41 s on 16 vCPUs (AMD EPYC).", "Our DFT code, r²SCAN single point with band energies (8 atoms, 147 k-points, bands at 4 k-points): 9 s on 4 vCPUs (AMD EPYC).", "Our DFT code, r²SCAN DFPT Γ-point phonons, permittivity and Born charges with their ground state (8 atoms, 5×5×5 k-mesh, further k-points of its own for the field's response): 16 s on 16 vCPUs (AMD EPYC).", "pydefect, finite-size charge corrections, 21 runs: 2 to 3 s each on 4 vCPUs, summing to 49 s.", "Its runs, timed or not, include those on the perfect crystal, and any on an element, but not those behind its hull of competing phases."]}}